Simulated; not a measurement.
{"formula": "Nb2VTe2Se4", "space_group": "P3m1", "property": "relaxed structure and formation energy", "method": {"name": "r²SCAN+rVV10", "program": "dft", "known_error": "On layered crystals in our tests, it missed measured formation enthalpies by 0.08 eV per atom and volumes by 1.9% on average. Its competing phases and elements may have used any of our builds. Put on one zero, their energies agreed within 0.13 meV per atom in nine of ten, but about one magnetic run in fifty ended in another state."}, "notes": ["The values with spin–orbit coupling rest on a further run, with no atom moved and the spins started along c. All the others leave it out.", "The hull is built from a list of measured and predicted phases of these elements, in the same method. Most of those were relaxed by a learned potential and then loosely by DFT, which in a few left the potential's cell as it was.", "In our tests the cohesive energies of 22 transition metals missed by 0.4 eV per atom on average, and a compound carries its elements' errors in proportion.", "The states at the Fermi level are averaged over about 0.1 eV.", "A label such as Nb1 counts that element's sites, in the structure's order.", "The formation energy is relative to bcc Nb, bcc V, trigonal Te and trigonal Se.", "Our list of phases has no other structure of this formula, so none was compared.", "Without a U, r²SCAN+rVV10 can turn an insulating sulfide or selenide with moments into a metal, as r²SCAN did GaV₄S₈ in our tests, though most such metals had no gap in HSE06 either.", "r²SCAN+rVV10 can give a metal moments that are too large, or that the real one lacks, and can choose the wrong order."], "caution": "Some of these results are doubtful; see the notes after them.", "values": {"formation_energy_eV_per_atom": -0.792, "energy_above_hull_meV_per_atom": 97, "cohesive_energy_eV_per_atom": 4.6, "band_gap_eV": 0.0, "states_at_fermi_level_per_eV_per_atom": 0.28, "unenhanced_sommerfeld_coefficient_mJ_per_K2_per_mol_of_atoms": 0.66, "density_g_per_cm3": 6.12, "volume_Å3_per_atom": 24.34, "magnetic_order": "ferrimagnetic", "kind_of_order_is_decided_in_this_method": false, "net_moment_μB_per_formula_unit": 0.72, "formation_energy_with_spin_orbit_eV_per_atom": -0.79, "band_gap_with_spin_orbit_eV": 0.0, "states_at_fermi_level_with_spin_orbit_per_eV_per_atom": 0.28, "dimensions_of_bonding": 2, "is_polar": true, "nearest_neighbours_Å": {"Nb–Se": 2.61, "V–Te": 2.69}, "neighbours": {"Nb1 and Nb2": "6 Se at 2.61 to 2.62 Å and 6 Nb at 3.51 Å [NbSe₆ trigonal prism]", "V": "6 Te at 2.69 Å [VTe₆ trigonal prism]", "Te1 and Te2": "3 V at 2.69 Å", "Se1, Se2, Se3 and Se4": "3 Nb at 2.61 to 2.62 Å"}, "shortest_distances_of_other_pairs_Å": {"V–V": 3.51}, "lowest_mixture_of_other_formulas": [{"formula": "Nb3VSe6", "space_group": "P6_322", "share_of_atoms": 0.741, "formation_energy_eV_per_atom": -1.119, "structure_is_from": "the Materials Project"}, {"formula": "Te", "share_of_atoms": 0.148}, {"formula": "VTe2", "space_group": "Pa-3", "share_of_atoms": 0.111, "formation_energy_eV_per_atom": -0.547, "structure_is_by_analogy": true}], "energy_above_that_mixture_meV_per_atom": 97}, "structure": {"cell": {"a": 3.506, "c": 20.572}, "sites": [["Nb", "1a", 0, 0, 0], ["Nb", "1b", "1/3", "2/3", 0.3142], ["V", "1a", 0, 0, 0.6433], ["Te", "1b", "1/3", "2/3", 0.5575], ["Te", "1b", "1/3", "2/3", 0.7291], ["Se", "1a", 0, 0, 0.2338], ["Se", "1a", 0, 0, 0.395], ["Se", "1b", "1/3", "2/3", 0.0805], ["Se", "1b", "1/3", "2/3", 0.9193]], "relaxed_in": "r²SCAN+rVV10", "before_relaxation": {"source": "a calculated one from the Alexandria database", "space_group": "P3m1", "cell": {"a": 3.516, "c": 21.935}, "sites": [["Nb", "1a", 0, 0, 0], ["Nb", "1b", "1/3", "2/3", 0.3187], ["V", "1a", 0, 0, 0.6445], ["Te", "1b", "1/3", "2/3", 0.5631], ["Te", "1b", "1/3", "2/3", 0.7258], ["Se", "1a", 0, 0, 0.2425], ["Se", "1a", 0, 0, 0.3949], ["Se", "1b", "1/3", "2/3", 0.0761], ["Se", "1b", "1/3", "2/3", 0.9237]]}}, "notes_on_the_results": {"notes": ["DFT reaches this structure both by itself and after a learned potential has taken the relaxation's first steps. No distortion of lower symmetry was looked for, except any that an order of spins or orbitals brings, so the crystal may be unstable against one.", "Through its 6 Se, each Nb shares edges with 6 Nb. Through its 6 Te, V shares edges with 6 V.", "The strongest bonds, judged by their lengths, form layers, and the shortest contact between those is Se–Se at 3.75 Å.", "The magnetic order is undecided, since the lowest states are too close to rank with confidence.", "It has no gap, as the valence and conduction bands overlap, by at least 0.61 eV.", "With spin–orbit coupling it has no gap, as the valence and conduction bands, of both spins together, overlap by at least 0.61 eV. Without it there is none, as they overlap by at least 0.61 eV. The two overlaps come from different k-points, so a change in them needn't all be the coupling's."]}, "run_times": {"relaxation_and_ground_state": ["The learned potential PET-OMat, first guess at the structure, which DFT may not use (9 atoms): 11 s on 4 vCPUs (AMD EPYC).", "r²SCAN+rVV10 single point, 7 runs (9 atoms): from 19 s (200 k-points, light settings) to 69 s (200 k-points, spin-polarised, light settings) on 4 vCPUs (Intel Xeon), summing to 4.4 min.", "r²SCAN+rVV10 single point, 14 runs (spin-polarised, light settings): from 7 s (9 atoms, 288 k-points) to 2.1 min (18 atoms, 100 k-points) on 16 vCPUs, summing to 12 min.", "r²SCAN+rVV10 relaxation, 7 runs (spin-polarised): from 8 s (9 atoms, 225 k-points, 2 steps) to 2.2 min (18 atoms, 225 k-points, 4 steps) on 16 vCPUs, summing to 4.9 min.", "r²SCAN+rVV10 single point with band energies, 3 runs (9 atoms, 450 k-points, spin-polarised): from 42 s (bands at 14 k-points) to 93 s (bands at 349 k-points) on 16 vCPUs (Intel Xeon), summing to 3.2 min.", "r²SCAN+rVV10 single point with density of states (9 atoms, 144 k-points, 1,152-point k-mesh for the density of states, spin-polarised): 14 s on 16 vCPUs (AMD EPYC).", "r²SCAN+rVV10+SOC single point with density of states (9 atoms, 144 k-points, 1,152-point k-mesh for the density of states): 80 s on 16 vCPUs (Intel Xeon).", "r²SCAN+rVV10+SOC single point with band energies (9 atoms, 144 k-points, bands at 18 k-points): 31 s on 16 vCPUs (Intel Xeon).", "Together these used 6.1 vCPU-hours."]}}